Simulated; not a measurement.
{"formula": "Ti6NbMn2", "space_group": "C2/m", "property": "orbital make-up of the electronic states", "method": {"name": "r²SCAN, with Löwdin's projections of the states", "program": "our DFT code", "known_error": "In our tests on 61 crystals, our DFT code and VASP agreed within 0.05 eV on a centre and 1 point on a share nine times in ten, but another choice of orbitals often changes a share by 10 to 60% of itself, and typically moves a centre by 0.1 eV, or by 0.3 for an early metal's d and 0.7 for a metal's p."}, "notes": ["Our DFT code projects the states on free atoms' orbitals, made orthogonal by Löwdin's method, and our own script averages over energy, so counts and shares are approximate.", "A shell's centre is the mean energy of the middle 80% of its filled states, over all its element's atoms, and its marks are the means around their 10% and 90% points. Its count includes its share of the bonds, so a formally empty shell has one too.", "Energies are from the Fermi level, and states are counted down to −12 eV, or −17 for Ti 3d and Nb 4d. A shell may have gaps between its marks, so its centre is a mean and needn't be a level. Weight in a distant band can pull a mark far out, and the centre too.", "Densities of states are of both spins, and are converged to about 5%, except beside narrow peaks and in dips. Those at the Fermi level are averaged over about 0.1 eV, so beside a steep edge they take in its tail.", "The rest of the states lies in shells that aren't named, such as most elements' outer s, or in no orbital, as between the atoms. Most metals' empty p shells aren't projected on, so their neighbours' counts and shares take in part of that weight."], "structure": {"cell": {"a": 10.107, "b": 3.042, "c": 9.53, "beta": 108}, "sites": [["Ti", "4i", 0.0182, 0, 0.3291], ["Ti", "4i", 0.3148, 0, 0.1236], ["Ti", "4i", 0.3152, 0, 0.4188], ["Nb", "2a", 0, 0, 0], ["Mn", "4i", 0.3408, 0, 0.7839]], "relaxed_in": "r²SCAN", "starting_structure": "a calculated one from the Alexandria database"}, "values": {"filled_shells": {"Ti 3d": {"electrons_per_atom": 2.9, "centre_eV": -1.47, "lower_mark_eV": -2.9, "upper_mark_eV": -0.3}, "Nb 4d": {"electrons_per_atom": 4.4, "centre_eV": -2.11, "lower_mark_eV": -3.5, "upper_mark_eV": -0.6}, "Mn 3d": {"electrons_per_atom": 6.0, "centre_eV": -1.57, "lower_mark_eV": -2.8, "upper_mark_eV": -0.7}}, "states_at_the_fermi_level_per_eV_per_atom": 1.05, "mean_states_per_eV_per_atom_in_ranges_from_the_fermi_level": {"−1.5 to 0 eV": 1.47, "−0.3 to 0 eV": 0.98, "0 to 0.3 eV": 1.01, "0 to 1.5 eV": 1.08}, "shares_at_the_fermi_level_percent": {"Ti 3d": 68, "Nb 4d": 9, "Mn 3d": 8, "the rest": 14}, "states_at_the_fermi_level_per_eV_per_atom_of_its_element": {"Ti 3d": 1.08, "Nb 4d": 0.85, "Mn 3d": 0.4}}, "ground_state": {"method": "r²SCAN", "program": "our DFT code", "energy_above_hull_meV_per_atom": 28, "magnetic_order": "none"}, "notes_on_the_results": {"notes": ["Within 1.5 eV of the Fermi level the density of states, per eV and atom and averaged over about 0.1 eV, is highest (2.29) at −1.25 eV. It stays above half of that from −1.68 to −0.58 eV, which reaches beyond those 1.5 eV. Within 1.5 eV of the Fermi level it is lowest (0.81) at −0.35 eV."]}, "run_times": {"this_property": ["Our DFT code, r²SCAN single point with density of states (9 atoms, 12×12×12 k-mesh, 23×23×23 k-mesh for the density of states): 3.8 min on 16 vCPUs (AMD EPYC)."]}}